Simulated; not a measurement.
{"material": "amorphous SiO₂/largely crystalline HfO₂ with an oxide layer of 50% Ta and 50% W, at 3.6×10¹⁴ cations/cm²", "family": "thinner and thicker dipole layers between amorphous silica and largely crystalline hafnia", "design": {"dopant": "W", "codopant": "Ta", "share": 50, "cations": 4}, "added_cations_1e14_per_cm2": {"Ta": 1.81, "W": 1.81}, "method": "Learned potentials made this structure. NEP89 quenched the two films, and PET-MAD relaxed them, and then, with every mass set to 25 u, melted the middle of the stack at 5000 K, held it at 3200 K for 4.5 ps, cooled it to 1400 K in 9 ps and then to 100 K, and relaxed it. r²SCAN at 500 eV (PAW, Γ point, dipole correction) then relaxed it for up to 12 steps, towards 0.12 eV/Å. Atoms tagged 0 stayed where the potentials put them, and those tagged 2 moved as one body. The undoped stacks' and crystalline oxides' values were calculated beforehand in the DFT code, with the same PAW files. A threshold shift is the vacuum step of a blank, which is the same stack with a layer of HfO₂, less this stack's. The blank's layer has as many cations as this one. What HSE06 adds to the blank is taken from a blank with eight. No cell was tested for whether bonds still join the silica to the hafnia.", "check_against_measurements": "At this dose the method failed its check. With La, Al and Y, mean shifts from the blank were 0.165 V off, where predicting no shift gives 0.166, though the three came out in the measured order. From the stack with no layer, which wasn't the check's zero, they were 0.05 V off. The measured values were interpolated or scaled from other doses, and the other elements and quantities are unchecked at this one. Measured with Ta alone, in other stacks: about +0.1 V from a cap of unknown dose (Sato et al., VLSI Symposium 2008). No measured shift was compared for W.", "limits": "There is no silicon channel, gate metal or fixed charge, and the layer was put at the interface by hand. The potentials have no explicit long-range electrostatics. PET-MAD's energies favour large dipoles more than r²SCAN's do, so it probably exaggerates differences between layers. The slab's free faces can set its gap. The melt's height is fixed by an assumed volume for each oxide, which the added thickness mostly repeats.", "note": "This is one small glass. Its step scatters from glass to glass by 0.6 to 1.2 V, depending on the layer, so only the mean of many is a prediction. A state's shares are as the DFT code divides it among the atoms, and another division would give other shares.", "zero_of_the_shifts": "The blank only adds HfO₂ to HfO₂, which should shift nothing, yet its vacuum step lies 0.21 ± 0.05 V from that of the stack with no layer, for an unknown cause. So the zero of these shifts is unsure by about that much, and those from the blank were mostly more negative than the measured ones. This layer's mean shift is negative from the blank and positive from the stack with no layer, so the calculation doesn't show which way it moves a threshold.", "threshold_shift_of_all_cells_V": {"mean": -0.165, "standard_error": 0.078, "cells": 126, "mean_from_the_stack_with_no_layer": 0.047}, "r2SCAN": {"vacuum_step_hafnia_less_silica_eV": -1.174, "slab_gap_eV": 3.424, "highest_filled_state_shares": {"O": 0.95, "Si": 0.0, "Hf": 0.05, "W": 0.0, "Ta": 0.0}, "lowest_empty_state_shares": {"O": 0.38, "Si": 0.01, "Hf": 0.07, "W": 0.54, "Ta": 0.01}, "threshold_shift_V": -0.705, "largest_force_left_eV_per_angstrom": 0.066, "dopants": {"Ta": {"effective_coordination_number": 4.82, "oxygen_bond_angstrom": 1.924, "share_of_its_oxygens_on_Si": 0.27, "share_of_its_oxygens_on_Hf": 0.64}, "W": {"effective_coordination_number": 4.37, "oxygen_bond_angstrom": 1.829, "share_of_its_oxygens_on_Si": 0.22, "share_of_its_oxygens_on_Hf": 0.44}}, "Si_O_Si_bridges": 45, "oxygens_on_one_Si": 6, "O_O_bonds": 0}, "structure_from_the_learned_potentials": {"cell_angstrom": [10.5, 10.5, 29.0], "elements": "O Si Si O O Si Si O O Si O O O O O O Si Si O O O O O Si O O O O O Si O O Si Si Si O O O O O Si O Si O O Si O Si O O O O O O Si Si Si O Si O Si O O O O O Si Si Si O O O O O Hf O O O O O Hf O Hf O Hf O O O O Hf O O O O O Hf O Hf Hf O Hf O O Hf Hf O O O O Hf O O Hf O O Hf Hf O Hf Hf O Hf Hf O O O Hf O O O O Hf O Hf O O Hf Hf O O O O O O O O O O W Ta Ta O O O O O O O W", "tags": "100010010110110111110011000011111010011100101100100110011100101100100111222212212121221211222221122221211212112212211212111111212112211222111111111111111111111", "positions_angstrom": [[0.66, 4.193, 10.566], [0.858, 0.258, 6.808], [0.683, 7.931, 6.46], [0.767, 7.976, 8.09], [5.714, 1.896, 12.86], [5.648, 7.048, 6.714], [1.409, 3.101, 6.873], [3.297, 8.209, 12.395], [6.904, 7.275, 5.662], [1.108, 1.246, 11.93], [10.212, 0.374, 11.633], [8.52, 2.298, 8.335], [3.584, 3.301, 14.121], [5.287, 10.091, 11.629], [2.857, 6.079, 8.18], [2.104, 0.149, 12.566], [0.063, 8.579, 14.149], [6.171, 0.921, 11.702], [9.898, 6.421, 11.241], [1.959, 9.194, 10.387], [10.346, 3.455, 6.614], [1.143, 9.414, 5.926], [0.477, 2.505, 12.734], [8.981, 0.206, 12.681], [4.306, 6.373, 6.058], [8.108, 4.556, 7.114], [7.948, 8.412, 7.747], [8.141, 2.042, 5.862], [7.538, 10.324, 12.013], [7.751, 2.671, 9.751], [9.237, 4.338, 13.233], [1.885, 6.455, 10.544], [4.391, 7.072, 12.049], [8.178, 8.204, 6.126], [6.547, 8.894, 11.324], [1.36, 10.481, 8.33], [1.685, 6.778, 5.932], [1.947, 1.882, 10.719], [6.397, 9.223, 9.723], [0.732, 8.463, 12.684], [8.206, 0.493, 6.416], [6.148, 6.028, 7.862], [9.393, 2.922, 12.502], [6.993, 0.261, 7.51], [1.206, 5.381, 12.885], [2.052, 9.106, 11.99], [1.627, 2.932, 8.46], [8.802, 3.104, 6.939], [9.933, 8.729, 9.856], [5.395, 8.51, 7.444], [6.852, 3.969, 9.365], [8.802, 2.933, 10.981], [4.389, 6.564, 10.484], [9.749, 0.4, 6.93], [2.838, 5.842, 6.586], [1.882, 3.307, 9.973], [9.032, 7.38, 10.248], [7.938, 8.01, 11.226], [6.639, 9.308, 8.179], [1.596, 1.596, 6.24], [0.762, 5.624, 11.343], [2.412, 4.269, 6.3], [5.82, 7.744, 12.249], [6.676, 1.597, 10.318], [9.667, 7.594, 5.936], [8.064, 9.692, 5.421], [3.154, 5.832, 9.747], [0.899, 9.18, 9.181], [7.376, 5.182, 8.431], [8.388, 6.231, 9.222], [8.639, 1.682, 13.271], [3.22, 4.226, 10.054], [4.612, 6.591, 21.768], [4.282, 8.34, 23.579], [3.134, 10.091, 23.153], [7.091, 4.841, 23.532], [8.768, 6.076, 18.498], [9.535, 8.344, 23.576], [7.134, 10.094, 21.573], [3.142, 8.417, 19.7], [0.47, 1.341, 22.046], [4.69, 1.95, 16.395], [5.726, 4.84, 22.054], [6.055, 1.35, 19.888], [3.136, 3.09, 23.15], [1.839, 4.846, 23.529], [1.176, 4.768, 19.791], [7.14, 6.585, 21.571], [5.96, 5.092, 19.841], [7.022, 10.1, 19.442], [4.61, 3.091, 21.76], [4.608, 10.094, 21.768], [9.861, 6.594, 21.763], [1.837, 1.341, 23.519], [9.534, 4.846, 23.579], [1.851, 9.944, 19.417], [0.589, 8.282, 19.925], [8.39, 6.591, 23.156], [5.725, 1.343, 22.058], [9.532, 1.337, 23.574], [8.388, 3.092, 23.161], [4.322, 5.118, 15.922], [1.884, 3.095, 21.566], [4.803, 1.564, 18.318], [5.056, 4.961, 17.994], [7.14, 3.092, 21.575], [2.74, 9.217, 17.376], [9.86, 3.095, 21.771], [0.67, 1.325, 19.891], [4.885, 1.239, 14.611], [9.854, 10.091, 21.758], [7.093, 8.341, 23.525], [2.013, 2.951, 19.422], [1.884, 10.088, 21.566], [1.889, 6.591, 21.566], [8.494, 4.345, 17.571], [7.179, 6.745, 19.529], [4.279, 1.346, 23.578], [8.219, 10.404, 15.982], [3.136, 6.59, 23.154], [6.056, 6.794, 17.86], [4.55, 8.218, 18.211], [1.877, 6.652, 19.374], [3.614, 10.164, 14.646], [0.795, 6.89, 17.744], [9.291, 9.693, 13.944], [0.475, 4.845, 22.052], [3.878, 3.44, 18.729], [1.841, 8.343, 23.523], [3.543, 6.32, 18.323], [9.993, 7.088, 14.481], [8.388, 10.09, 23.155], [7.09, 1.345, 23.534], [9.824, 8.127, 18.072], [8.354, 8.493, 19.437], [4.281, 4.837, 23.573], [0.474, 8.345, 22.048], [5.722, 8.342, 22.054], [9.651, 1.305, 16.098], [5.864, 8.358, 19.922], [8.778, 8.603, 16.456], [6.532, 0.288, 15.081], [1.175, 2.505, 17.647], [5.483, 10.089, 18.067], [4.137, 5.811, 13.063], [9.428, 4.593, 15.878], [8.168, 0.39, 17.975], [6.633, 3.909, 17.326], [3.277, 4.985, 14.526], [10.166, 1.433, 17.9], [10.415, 5.271, 14.44], [3.134, 1.018, 19.188], [9.141, 2.852, 18.615], [4.639, 8.184, 16.133], [1.564, 4.762, 15.273], [1.06, 9.168, 15.245], [0.259, 10.035, 18.069], [2.655, 7.122, 14.88], [3.003, 8.734, 15.598]]}, "structure_after_r2SCAN": {"cell_angstrom": [10.5, 10.5, 29.0], "elements": "O Si Si O O Si Si O O Si O O O O O O Si Si O O O O O Si O O O O O Si O O Si Si Si O O O O O Si O Si O O Si O Si O O O O O O Si Si Si O Si O Si O O O O O Si Si Si O O O O O Hf O O O O O Hf O Hf O Hf O O O O Hf O O O O O Hf O Hf Hf O Hf O O Hf Hf O O O O Hf O O Hf O O Hf Hf O Hf Hf O Hf Hf O O O Hf O O O O Hf O Hf O O Hf Hf O O O O O O O O O O W Ta Ta O O O O O O O W", "tags": "100010010110110111110011000011111010011100101100100110011100101100100111222212212121221211222221122221211212112212211212111111212112211222111111111111111111111", "positions_angstrom": [[0.686, 4.209, 10.581], [0.858, 0.258, 6.808], [0.683, 7.931, 6.46], [0.767, 7.976, 8.09], [5.724, 1.91, 12.892], [5.648, 7.048, 6.714], [1.409, 3.101, 6.873], [3.308, 8.225, 12.384], [6.904, 7.275, 5.662], [1.115, 1.258, 11.93], [10.214, 0.396, 11.634], [8.52, 2.298, 8.335], [3.637, 3.364, 14.181], [5.301, 10.114, 11.628], [2.857, 6.079, 8.18], [2.116, 0.169, 12.57], [0.076, 8.622, 14.158], [6.186, 0.937, 11.736], [9.908, 6.434, 11.23], [1.954, 9.206, 10.389], [10.346, 3.455, 6.614], [1.143, 9.414, 5.926], [0.494, 2.516, 12.744], [8.991, 0.234, 12.693], [4.306, 6.373, 6.058], [8.108, 4.556, 7.114], [7.948, 8.412, 7.747], [8.141, 2.042, 5.862], [7.546, 10.327, 12.046], [7.767, 2.684, 9.762], [9.268, 4.359, 13.25], [1.9, 6.468, 10.54], [4.409, 7.09, 12.061], [8.178, 8.204, 6.126], [6.553, 8.915, 11.326], [1.36, 10.481, 8.33], [1.685, 6.778, 5.932], [1.955, 1.896, 10.723], [6.399, 9.232, 9.721], [0.745, 8.491, 12.693], [8.206, 0.493, 6.416], [6.148, 6.028, 7.862], [9.412, 2.95, 12.502], [6.993, 0.261, 7.51], [1.217, 5.434, 12.895], [2.063, 9.126, 11.992], [1.627, 2.932, 8.46], [8.802, 3.104, 6.939], [9.931, 8.737, 9.85], [5.395, 8.51, 7.444], [6.852, 3.969, 9.365], [8.83, 2.972, 10.976], [4.402, 6.563, 10.499], [9.749, 0.4, 6.93], [2.838, 5.842, 6.586], [1.894, 3.316, 9.97], [9.032, 7.384, 10.243], [7.939, 8.021, 11.214], [6.639, 9.308, 8.179], [1.596, 1.596, 6.24], [0.777, 5.647, 11.348], [2.412, 4.269, 6.3], [5.833, 7.769, 12.264], [6.715, 1.608, 10.357], [9.667, 7.594, 5.936], [8.064, 9.692, 5.421], [3.167, 5.838, 9.749], [0.899, 9.18, 9.181], [7.376, 5.182, 8.431], [8.39, 6.23, 9.216], [8.645, 1.715, 13.267], [3.234, 4.231, 10.052], [4.588, 6.698, 21.848], [4.258, 8.447, 23.659], [3.11, 10.198, 23.233], [7.067, 4.948, 23.612], [8.734, 6.192, 18.551], [9.511, 8.451, 23.656], [7.11, 10.201, 21.653], [3.112, 8.533, 19.772], [0.446, 1.448, 22.126], [4.703, 2.011, 16.46], [5.703, 4.947, 22.134], [6.019, 1.447, 19.959], [3.113, 3.197, 23.23], [1.815, 4.953, 23.609], [1.15, 4.87, 19.874], [7.116, 6.692, 21.651], [5.933, 5.199, 19.917], [6.992, 10.207, 19.51], [4.586, 3.198, 21.84], [4.584, 10.201, 21.848], [9.837, 6.701, 21.843], [1.813, 1.448, 23.599], [9.51, 4.953, 23.659], [1.816, 10.048, 19.498], [0.558, 8.382, 20.002], [8.366, 6.698, 23.236], [5.701, 1.45, 22.138], [9.508, 1.444, 23.654], [8.364, 3.199, 23.241], [4.304, 5.201, 15.984], [1.86, 3.202, 21.646], [4.765, 1.66, 18.39], [5.035, 5.067, 18.079], [7.116, 3.198, 21.655], [2.698, 9.281, 17.419], [9.836, 3.202, 21.851], [0.629, 1.438, 19.961], [4.89, 1.306, 14.67], [9.83, 10.198, 21.838], [7.069, 8.448, 23.605], [1.982, 3.061, 19.493], [1.86, 10.195, 21.646], [1.865, 6.698, 21.646], [8.477, 4.472, 17.602], [7.153, 6.854, 19.607], [4.255, 1.452, 23.658], [8.234, 10.476, 16.035], [3.112, 6.697, 23.234], [6.027, 6.906, 17.949], [4.523, 8.324, 18.286], [1.853, 6.752, 19.45], [3.643, 10.22, 14.703], [0.778, 6.987, 17.826], [9.313, 9.738, 13.962], [0.451, 4.952, 22.132], [3.854, 3.534, 18.801], [1.817, 8.45, 23.603], [3.522, 6.418, 18.415], [9.992, 7.138, 14.488], [8.364, 10.197, 23.235], [7.066, 1.452, 23.614], [9.802, 8.224, 18.151], [8.32, 8.601, 19.5], [4.257, 4.944, 23.653], [0.45, 8.452, 22.128], [5.698, 8.449, 22.134], [9.672, 1.367, 16.146], [5.836, 8.464, 20.003], [8.79, 8.684, 16.511], [6.547, 0.371, 15.136], [1.148, 2.631, 17.72], [5.461, 10.185, 18.144], [4.165, 5.853, 13.103], [9.424, 4.691, 15.909], [8.146, 0.479, 18.024], [6.616, 4.057, 17.365], [3.289, 5.046, 14.57], [10.147, 1.54, 17.954], [10.425, 5.318, 14.458], [3.088, 1.113, 19.239], [9.088, 2.954, 18.63], [4.626, 8.245, 16.21], [1.571, 4.782, 15.284], [1.069, 9.224, 15.252], [0.24, 10.14, 18.143], [2.672, 7.171, 14.921], [2.999, 8.791, 15.651]]}, "run_times": ["melt and quench of 2 cells with the learned potential PET-MAD, 64 runs (159 atoms): 2,509 to 5,052 s each on 4 vCPUs (AMD EPYC, Intel Xeon).", "r²SCAN relaxation, 128 runs (159 atoms): 104 to 680 s each on 16 vCPUs (AMD EPYC, Intel Xeon).", "HSE06 single point, 4 runs (159 atoms): 399 to 726 s each on 16 vCPUs (AMD EPYC)."]}